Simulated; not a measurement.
{"formula": "Li3NpSe4", "space_group": "P2/c", "property": "band gap", "method": {"name": "HSE06, without phonons or spin–orbit coupling", "program": "dft", "known_error": "We have no test on such magnets, and in our tests on four magnetic dioxides of actinides HSE06 missed the measured gap by 0.3 eV on average."}, "notes": ["Whether the gap is direct is judged in the zone of the magnetic cell, which is twice as large as the crystal's primitive cell and folds its bands.", "Spin–orbit coupling, which is left out, splits a partly filled f shell, and may change this gap markedly.", "The remaining notes are on the crystal's structure and ground state.", "A partly filled 5f shell has several states in r²SCAN, and a calculation can end in one that is up to 0.1 eV per atom above the lowest, with another gap and another ranking of the magnetic orders.", "The ground state's moments on neptunium are the spins alone, without the orbital moments that spin–orbit coupling brings. The real moments on neptunium, and their order, may be quite different, or they may vanish.", "r²SCAN puts the filled 5f levels of neptunium too high and the empty ones too low, so the real gap may be much wider than r²SCAN's.", "r²SCAN can choose the wrong magnetic order, or give one to a crystal that really has none."], "caution": "The crystal's structure or ground state is in some doubt; see the notes after the results.", "values": {"band_gap_eV": 0.73, "gap_type": "indirect", "least_direct_gap_eV": 0.92, "band_gap_with_spin_orbit_eV": null}, "structure": {"cell": {"a": 6.788, "b": 7.928, "c": 6.901, "beta": 110.11}, "sites": [["Li", "2e", 0, 0.1085, 0.25], ["Li", "2e", 0, 0.639, 0.25], ["Li", "2f", 0.5, 0.8829, 0.25], ["Np", "2f", 0.5, 0.3585, 0.25], ["Se", "4g", 0.2453, 0.1263, 0.0101], ["Se", "4g", 0.2599, 0.3846, 0.5002]], "relaxed_in": "r²SCAN", "starting_structure": "a calculated one from the Alexandria database"}, "ground_state": {"method": "r²SCAN", "program": "dft", "energy_above_hull_meV_per_atom": 59, "band_gap_eV": 0.59, "band_gap_with_spin_orbit_eV": 0.49, "magnetic_order": "antiferromagnetic"}, "notes_on_the_results": {"notes": ["HSE06 with spin–orbit coupling isn't set up here for magnets. The change that the coupling makes in r²SCAN would leave a gap of 0.63 eV, but what it does to this partly filled shell there needn't hold in HSE06.", "The remaining notes are on the crystal's structure and ground state.", "The ground state's band edges weren't searched for again with spin–orbit coupling, so its gap with that may be too wide."]}, "run_times": {"this_property": ["HSE06 single point with band energies, 2 runs (32 atoms, 12 k-points, bands at 10 k-points, spin-polarised): 18 to 20 min each on 32 vCPUs (Intel Xeon).", "PBEsol+U single point, 2 runs (32 atoms, 4 k-points, spin-polarised): 44 to 82 s each on 4 vCPUs (Intel Xeon).", "PBEsol+U search for the lowest filling of the orbitals (32 atoms, 4 k-points, spin-polarised, light settings): 84 s on 4 vCPUs (Intel Xeon).", "Together these used 21 vCPU-hours."]}}